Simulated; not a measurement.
{"formula": "Sr3YFe2O9", "space_group": "P-3m1", "property": "electric field gradients and quadrupole couplings", "method": {"name": "r²SCAN+U (U = 2.5 eV on Fe)", "program": "dft", "known_error": "In our tests on 74 crystals, none a known magnet or with a U, 83 quadrupole couplings lay typically 10% from the measured ones, but small ones can be far off, and in four salts with nearly degenerate d orbitals Fe's Mössbauer splittings were mostly 1.6 to 3 times too large."}, "notes": ["The gradients are for atoms at rest. Vzz is the tensor's principal value of largest size. A coupling is the size of eQVzz/h, for the isotope's tabulated quadrupole moment Q (Stone, IAEA, INDC(NDS)-0833, 2021). A site's number counts its element's sites in the structure's order.", "The gradients are those of the magnetic state, whose order, uneven filling of the orbitals or slight distortion can give a site a gradient or an asymmetry that the structure's symmetry forbids. Where it makes a site's atoms differ, the largest is given. An NQR line leaves out the hyperfine field of that order, which would split it.", "The remaining notes are on the crystal's structure and ground state.", "r²SCAN+U can choose the wrong magnetic order, or give one to a crystal that really has none."], "caution": "Some of these results are doubtful; see the notes after them.", "values": {"sites": {"Sr1": {"Vzz_1e21_V_per_m2": 0.39, "asymmetry": 0.0, "isotope": "87Sr", "quadrupole_coupling_size_MHz": 2.84, "highest_NQR_line_MHz": 0.474}, "Sr2": {"Vzz_1e21_V_per_m2": 1.23, "asymmetry": 0.0, "isotope": "87Sr", "quadrupole_coupling_size_MHz": 9.08, "highest_NQR_line_MHz": 1.51}, "Y": {"Vzz_1e21_V_per_m2": -3.76, "asymmetry": 0.0}, "Fe": {"Vzz_1e21_V_per_m2": 0.71, "asymmetry": 0.0}, "O1": {"Vzz_1e21_V_per_m2": 13.9, "asymmetry": 0.05, "Vzz_axis": "towards a neighbouring Fe", "isotope": "17O", "quadrupole_coupling_size_MHz": 8.59, "highest_NQR_line_MHz": 2.57}, "O2": {"Vzz_1e21_V_per_m2": 8.85, "asymmetry": 0.04, "Vzz_axis": "towards a neighbouring Fe", "isotope": "17O", "quadrupole_coupling_size_MHz": 5.48, "highest_NQR_line_MHz": 1.64}}}, "structure": {"cell": {"a": 5.587, "c": 6.997}, "sites": [["Sr", "1a", 0, 0, 0], ["Sr", "2d", "1/3", "2/3", 0.3046], ["Y", "1b", 0, 0, 0.5], ["Fe", "2d", "1/3", "2/3", 0.8387], ["O", "3e", 0.5, 0, 0], ["O", "6i", 0.1764, 0.8236, 0.6897]], "relaxed_in": "r²SCAN+U (U = 2.5 eV on Fe)", "starting_structure": "a calculated one from the Alexandria database"}, "ground_state": {"method": "r²SCAN+U", "program": "dft", "energy_above_hull_meV_per_atom": 77, "magnetic_order": "ferromagnetic"}, "notes_on_the_results": {"notes": ["By Löwdin's projections, O1's p orbital along the axis of Vzz holds 1.46 electrons, and the two across it 1.76 each on average; O2's p orbital along the axis of Vzz holds 1.49 electrons, and the two across it 1.73 each on average. These counts move charge from anions to cations, so they compare only between sites with like neighbours, and to about 0.03 electron. In our tests such counts followed large changes of a gradient, but not always those of about 10%.", "At Sr1, Sr2, Y and Fe, a coarser mesh of k-points may change the gradient by up to a quarter, or by 0.04 × 10²¹ V/m² where it is small.", "The remaining notes are on the crystal's structure and ground state.", "The Fe ions lie on a symmetry axis and, by a rough count from the net moment, may have their d level partly filled, and no run started from a Jahn–Teller distortion that alternates from ion to ion. So r²SCAN+U could have missed a gap that needs such a distortion, or an order of the orbitals or charges.", "The electrons with a U may settle in several states, and this is the lowest that a search found in this cell.", "The crystal comes out as a metal with its U, which suits insulators: a U favours moments, and an order of charges or orbitals that would open a gap can be missed."]}, "run_times": {"this_property": ["r²SCAN+U single point with electric field gradients, 2 runs (15 atoms, spin-polarised): 19 s (525 k-points) and 39 s (1,152 k-points) on 16 vCPUs (AMD EPYC).", "r²SCAN+U single point (15 atoms, 1,152 k-points, spin-polarised): 60 s on 16 vCPUs (AMD EPYC).", "Together these used 31 vCPU-minutes."]}}